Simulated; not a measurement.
{"formula": "C8H8Cu2N8", "space_group": "P2_1/c", "property": "refractive index and optical absorption", "method": {"name": "r²SCAN+rVV10 by independent particles, moved to HSE06's gap, without excitons, local fields, phonons or spin–orbit coupling", "program": "dft", "known_error": "In our tests on 54 crystals with direct gaps over 1.2 eV, it missed the refractive index measured below the gap by 3% on average, while Abbe numbers were about a quarter too high, and absorption near the edge was often only half the measured."}, "notes": ["Coordinates of k are in the reciprocal axes of the conventional cell.", "The remaining notes are on the crystal's structure and ground state.", "The gap in r²SCAN+rVV10 is typically 20 to 30% too narrow, by our tests."], "values": {"refractive_index_at_long_wavelengths": 1.76, "electronic_permittivity": 3.1, "refractive_index_at_589_nm": 1.8, "refractive_index_at_589_nm_by_polarisation": {"at 30° from a": 1.74, "along b": 1.82, "at 59° from c": 1.83}, "birefringence_at_long_wavelengths": 0.085, "birefringence_at_589_nm": 0.089, "abbe_number": 27, "onset_of_direct_absorption_at_1_per_μm_eV": 4.36, "onset_above_band_gap_eV": 0.27, "onset_of_direct_absorption_at_10_per_μm_eV": 4.79, "direct_absorption_at_589_nm_per_μm": 0, "efficiency_of_an_ideal_solar_cell_0.5_μm_thick_by_direct_absorption_percent": 0.0}, "structure": {"cell": {"a": 5.961, "b": 12.711, "c": 8.429, "beta": 118.93}, "sites": [["Cu", "4e", 0.038, 0.1526, 0.4962], ["C", "4e", 0.0302, 0.0286, 0.0878], ["C", "4e", 0.0597, 0.2461, 0.3364], ["C", "4e", 0.4382, 0.5622, 0.8049], ["C", "4e", 0.479, 0.1013, 0.2545], ["N", "4e", 0.0555, 0.2013, 0.7207], ["N", "4e", 0.2914, 0.5657, 0.1319], ["N", "4e", 0.304, 0.0234, 0.2118], ["N", "4e", 0.3176, 0.0388, 0.6004], ["H", "4e", 0.0227, 0.6115, 0.4368], ["H", "4e", 0.0694, 0.0083, 0.8468], ["H", "4e", 0.3504, 0.637, 0.8017], ["H", "4e", 0.4294, 0.1803, 0.202]], "relaxed_in": "r²SCAN+rVV10", "starting_structure": "a measured one from the Crystallography Open Database"}, "ground_state": {"method": "r²SCAN+rVV10", "program": "dft", "energy_above_hull_meV_per_atom": 247, "magnetic_order": "none"}, "notes_on_the_results": {"notes": ["Every transition is moved up by 1.43 eV, which makes the least direct gap 4.22 eV, as in HSE06. The band gap in HSE06 is 4.09 eV, and without phonons nothing is absorbed between the two.", "The transition across r²SCAN+rVV10's least direct gap, at the zone-boundary point k = (0.5, 0, 0), is weak: its Kane energy 2|p|²/m is 0.02 eV, as a mean over polarisations. The first transition at that point whose mean Kane energy is 1 eV or more lies 1.91 eV higher.", "The polarisations' onsets lie close together: their spread, from where one reaches 1 per μm to where all do, is 0.06 eV.", "Up to 11 eV, the mean ε₂, smoothed by 0.1 eV, has peaks of 1.9 at 5.0 eV, 4.2 at 6.0 eV and 4.7 at 8.0 eV.", "The onsets share the error of HSE06's gap. In our tests on crystals other than halides to which it gave 4 to 6 eV, HSE06 missed 14 measured band gaps by 0.4 eV on average, nearly always too narrow, and 28 edges of absorption by as much, either way."]}, "run_times": {"this_property": ["HSE06 single point with band energies (52 atoms, 24 k-points, bands at 6 k-points): 41 s on 32 vCPUs (AMD EPYC).", "r²SCAN+rVV10 single point with independent-particle optics (52 atoms, 40 k-points, 250 bands, k·p interpolation between the k-points): 50 s on 16 vCPUs (AMD EPYC).", "r²SCAN+rVV10 single point with independent-particle optics (52 atoms, 40 k-points, 1 k-point for the optics, 75 empty bands): 32 s on 16 vCPUs (AMD EPYC).", "Together these used 44 vCPU-minutes."]}}